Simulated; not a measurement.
{"formula": "K3PuZr2Te6", "space_group": "C2/m", "property": "relaxed structure and formation energy", "method": {"name": "r²SCAN+rVV10", "program": "dft", "known_error": "On compounds of Pa to Cm in our tests, with or without rVV10, it missed over 50 measured formation enthalpies by 0.07 to 0.08 eV per atom and 147 volumes by 2.2% on average."}, "notes": ["A learned potential took the relaxation's first steps, and DFT finished it. No distortion of lower symmetry was looked for, except any that an order of spins or orbitals brings, so the crystal may be unstable against one.", "The values with spin–orbit coupling rest on a further run, with no atom moved and the spins started along c. All the others leave it out. With Pa to Cm we haven't tested the coupling's effect on the formation energy against measurement, and it can differ much between functionals and between programs.", "The hull is built from a list of measured and predicted phases of these elements, in the same method. Most of those were relaxed by a learned potential and then loosely by DFT, which in a few left the potential's cell as it was.", "In our tests the cohesive energies of 22 transition metals missed by 0.4 eV per atom on average, and a compound carries its elements' errors in proportion.", "In our tests the cohesive energies of Th to Cm missed by up to 1 eV per atom.", "The density takes Pu's mass number as 244.", "The states at the Fermi level are averaged over about 0.1 eV.", "A label such as K1 counts that element's sites, in the structure's order.", "The formation energy is relative to bcc K, distorted δ-Pu (not its usual form, antiferromagnetic in r²SCAN+rVV10, unlike the real metal), ω-Zr (lower in r²SCAN+rVV10 than its usual form) and trigonal Te.", "Our list of phases has no other structure of this formula, so none was compared.", "A partly filled 5f shell has several states in r²SCAN, and a calculation can end in one that is up to 0.1 eV per atom above the lowest, with another gap and another ranking of the magnetic orders. In our tests, r²SCAN's volumes for metals with moments on plutonium ran from 6% too small to 10% too large.", "The moments on plutonium are the spins alone, without the orbital moment, which opposes the spin and is usually as large or larger. The real moments on plutonium, and their order, may be quite different, and in many such metals they vanish. With five 5f electrons plutonium's real moment is about 1 μB at most, and with six it is zero, so a larger spin here doesn't mean a larger real moment.", "Plutonium has no stable isotope, so this crystal is radioactive.", "DFT can miss strong correlation in the 5f bands of plutonium, so the real states at the Fermi level may be quite different.", "r²SCAN+rVV10 can give a metal moments that are too large, or that the real one lacks, and can choose the wrong order."], "caution": "Some of these results are doubtful; see the notes after them.", "structure": {"cell": {"a": 7.481, "b": 12.974, "c": 8.538, "beta": 107.08}, "sites": [["K", "2a", 0, 0, 0], ["K", "4g", 0, 0.3398, 0], ["Pu", "2d", 0, 0.5, 0.5], ["Zr", "4h", 0, 0.1682, 0.5], ["Te", "4i", 0.2176, 0, 0.7063], ["Te", "8j", 0.2457, 0.3247, 0.7096]], "relaxed_in": "r²SCAN+rVV10", "before_relaxation": {"source": "a calculated one from the Alexandria database", "space_group": "C2/m", "cell": {"a": 7.491, "b": 13.001, "c": 8.701, "beta": 106.79}, "sites": [["K", "2a", 0, 0, 0], ["K", "4g", 0, 0.3389, 0], ["Pu", "2d", 0, 0.5, 0.5], ["Zr", "4h", 0, 0.1681, 0.5], ["Te", "4i", 0.2185, 0, 0.7043], ["Te", "8j", 0.244, 0.3254, 0.7068]]}}, "values": {"formation_energy_eV_per_atom": -1.261, "energy_above_hull_meV_per_atom": 12, "cohesive_energy_eV_per_atom": 4.05, "band_gap_eV": 0.0, "states_at_fermi_level_per_eV_per_atom": 0.34, "unenhanced_sommerfeld_coefficient_mJ_per_K2_per_mol_of_atoms": 0.8, "density_g_per_cm3": 5.49, "volume_Å3_per_atom": 33.0, "magnetic_order": "antiferromagnetic", "kind_of_order_is_decided_in_this_method": false, "net_moment_μB_per_formula_unit": 0.0, "formation_energy_with_spin_orbit_eV_per_atom": -1.242, "band_gap_with_spin_orbit_eV": 0.0, "states_at_fermi_level_with_spin_orbit_per_eV_per_atom": 0.43, "dimensions_of_bonding": 3, "is_polar": false, "nearest_neighbours_Å": {"Zr–Te": 2.96, "Pu–Te": 3.12, "K–Te": 3.37}, "neighbours": {"K1": "6 Te (2 at 3.37 and 4 at 3.49 Å) [KTe₆ octahedron, angles 76 to 104°]", "K2": "6 Te (2 at 3.40, 2 at 3.46 and 2 at 3.50 Å) [KTe₆ octahedron, angles 75 to 106°]", "Pu": "6 Te (2 at 3.12 and 4 at 3.13 Å) [PuTe₆ octahedron, angles 87 to 93°]", "Zr": "6 Te (2 at 2.96 and 4 at 2.97 Å) [ZrTe₆ octahedron, angles 85 to 93°]", "Te1": "2 Zr at 2.97 Å, 1 Pu at 3.12 Å and 3 K (1 at 3.37 and 2 at 3.46 Å)", "Te2": "2 Zr at 2.96 and 2.97 Å, 1 Pu at 3.13 Å and 3 K (1 at 3.40, 1 at 3.49 and 1 at 3.50 Å)"}, "lowest_mixture_of_other_formulas": [{"formula": "K2ZrTe3", "space_group": "P2_1/m", "share_of_atoms": 0.5, "formation_energy_eV_per_atom": -1.216, "structure_is_from": "OQMD"}, {"formula": "KPuTe2", "space_group": "R-3m", "share_of_atoms": 0.333, "formation_energy_eV_per_atom": -1.457, "structure_is_from": "Alexandria"}, {"formula": "ZrTe", "space_group": "P-6m2", "share_of_atoms": 0.167, "formation_energy_eV_per_atom": -1.074, "structure_is_from": "the Materials Project"}], "energy_above_that_mixture_meV_per_atom": 12}, "notes_on_the_results": {"notes": ["Through its 6 Te, Pu shares edges with 6 Zr. Through its 6 Te, Zr shares edges with 3 Pu and 3 Zr. That count leaves out K.", "The magnetic order is undecided, since the lowest states are too close to rank with confidence."]}, "run_times": {"relaxation_and_ground_state": ["The learned potential PET-OMat, first guess at the structure, which DFT may not use (12 atoms): 13 s on 4 vCPUs (AMD EPYC).", "r²SCAN+rVV10 single point (12 atoms, 3×3×3 k-mesh, spin-polarised): 3.6 min on 4 vCPUs (Intel Xeon).", "r²SCAN+rVV10 single point, 19 runs (spin-polarised): from 38 s (12 atoms, 100 k-points, light settings) to 8.9 min (24 atoms, 120 k-points) on 16 vCPUs, summing to 46 min.", "r²SCAN+rVV10 relaxation, 2 runs (spin-polarised): 4.7 min (12 atoms, 100 k-points, 6 steps) and 5.0 min (24 atoms, 50 k-points, 2 steps) on 16 vCPUs.", "r²SCAN+rVV10 single point with band energies (24 atoms, 120 k-points, bands at 119 k-points, spin-polarised): 11 min on 16 vCPUs (Intel Xeon).", "r²SCAN+rVV10 single point with density of states (24 atoms, 30 k-points, 240-point k-mesh for the density of states, spin-polarised): 6.6 min on 16 vCPUs (Intel Xeon).", "r²SCAN+rVV10+SOC single point with density of states (24 atoms, 30 k-points, 240-point k-mesh for the density of states): 96 min on 32 vCPUs (Intel Xeon).", "Together these used 71 vCPU-hours."]}}